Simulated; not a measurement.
{"material": "A monolayer of Al₂O₃, of α-In₂Se₃'s type", "series": ["Monolayers of α-In₂Se₃'s type, with X and Al: the element X changes", "Monolayers of α-In₂Se₃'s type, with O and X: the element X changes"], "method": "Plane-wave PAW DFT in VASP, with static nuclei and a dipole correction, for a free-standing layer. It's relaxed in r²SCAN+rVV10 at 700 eV and 12×12 k-points, and everything is relaxed again in each of r²SCAN, PBEsol and LDA. The polar form's lattice is relaxed. HSE06 gives single points on the r²SCAN+rVV10 structures, at 450 eV and 9×9 k-points. Levels are generalised Kohn–Sham ones, on the mesh and the lines of symmetry, or for HSE06 on its mesh and at the main method's edges and valleys. Spin–orbit coupling is left out unless it's named, and starts with spin were tried in r²SCAN+rVV10. The layer's type of structure is assumed, and it may never have been made in that form. The polar form is tested by shaking it and relaxing it again without symmetry, in one cell. A reversal is the same in every cell, on the polar form's lattice. Its path is a climbing-image elastic band without symmetry, by way of the lowest of several forms that lie midway between the polarities. Any other of those that lies under that band's top gets a band too, and the lowest top, to within 1%, is the barrier. It's tested for a lower way beside it, by its curvatures or, if it's a midway form, by a shake. HSE06's barrier is only the highest of its energies at the summits and wells of r²SCAN+rVV10's path, and not its own saddle's. Real layers switch by nuclei and moving walls, so the barrier gives no coercive field or Curie temperature. The FFT grids are set by hand, so that compared runs share them, and VASP warns wherever one is under its accurate size.", "definitions": "The cell is hexagonal, with 5 atoms. In the polar form the planes are stacked as AbBcA from the bottom, so that the lower metal is fourfold and the upper one sixfold, and reversal swaps those. The polar shift is the middle anion's height over the metals' mean. A metal counts as sixfold if its second distance to that anion is under 1.38 times its first, unless both metals' are over 1.3 times and they have slid over 0.3 of the lattice constant from the stacking AbCaB. The potential's step is the electrostatic potential in the vacuum above less that below, and so is positive where the dipole points up. An electron's vacuum level is that much higher below than above. The polarisation is the dipole per area, which is ε₀ times the step. The barrier is the top of the path over the polar form, with that form's lattice held.", "known_errors": ["Against measurements, r²SCAN+rVV10's mean absolute error, as a share of their mean, is 0.4% for lattice constants (16 values; 8% in changes between like cases, with 15 of 16 the right way; mark met); 21% for polar displacements in the types of NbOI₂ and CuInP₂S₆ (8 values, mostly too low; 33% in changes between like cases, with 5 of 5 the right way; mark missed); 5% for the metals' pairing in NbOI₂'s type (3 values, mostly too high; 16% in changes between like cases, with 3 of 3 the right way; mark met); and it's right on whether one cell is polar, antipolar or centred for 17 of 17 compounds (mark met). The marks are our own, and were set beforehand. Nearly all those measurements are of bulk crystals, and some at room temperature. They don't include the lattices of SnS, SnSe, GeS or GeSe, on which the methods differ far more.", "Polarisations and barriers weren't checked against measurements. In an early sample of these monolayers, r²SCAN+rVV10's barriers differ from the RPA's by 4.6% (4 cases, mostly above, and 8% at worst). A barrier depends steeply on the lattice. Repeats with other shakes and four times the search found no lower form, and moved the relaxed barriers by up to 0.2 meV a cell in SnS, GeSe and In₂Se₃, and 2.5 meV (0.9%) in CuInP₂S₆.", "In an early sample, Quantum ESPRESSO differs from VASP by 0.1% (2 cases, mostly below, and 0.8% at worst) in the polarisation, and 3.0% (2 cases, and 47% at worst) in the barrier. Each such percentage is the sum of the differences' sizes over the sum of the values'. A later case can differ by more than the sample's worst.", "Band edges and gaps weren't checked against measurements. These methods' gaps, HSE06's included, are usually under a free layer's quasiparticle gap."], "verdict": {"r²SCAN+rVV10": "The polar form is a local minimum.", "r²SCAN": "The polar form is a local minimum.", "PBEsol": "The polar form is a local minimum.", "LDA": "The polar form is a local minimum.", "methods_agree_on_whether_it_has_a_stable_polar_form": "yes", "lower_forms": "Another form, listed below or met on the path of reversal, lies under it by at least 203 meV a cell in r²SCAN+rVV10, 37 meV a cell in r²SCAN, 113 meV a cell in PBEsol and 137 meV a cell in LDA."}, "form_relaxed_from_a_polar_start": {"r²SCAN+rVV10": {"lattice_A": [2.916], "thickness_A": 4.23, "polar_shift_A": 0.203}, "r²SCAN": {"lattice_A": [2.92], "thickness_A": 4.23, "polar_shift_A": 0.203}, "PBEsol": {"lattice_A": [2.927], "thickness_A": 4.26, "polar_shift_A": 0.211}, "LDA": {"lattice_A": [2.906], "thickness_A": 4.22, "polar_shift_A": 0.212}, "r²SCAN+rVV10_bonds_A": ["Al: 1 O at 1.69, 3 O at 1.79", "Al: 3 O at 1.80, 3 O at 2.12"], "polarisation_pC_per_m": {"r²SCAN+rVV10": -36.89, "r²SCAN": -36.73, "PBEsol": -34.14, "LDA": -35.51, "HSE06": -37.38}, "potential's_step_V": {"r²SCAN+rVV10": -4.166, "r²SCAN": -4.148, "PBEsol": -3.856, "LDA": -4.011, "HSE06": -4.222}, "note_on_the_edges": "In r²SCAN+rVV10, r²SCAN and HSE06 the conduction edge is a shallow state at Γ, which may reach far into the vacuum and so depend on its width.", "gap_eV": {"r²SCAN+rVV10": 3.151, "r²SCAN": 3.179, "PBEsol": 2.448, "PBEsol with spin–orbit coupling": 2.446, "LDA": 2.486, "HSE06": 4.103}, "valence_and_conduction_edges_against_the_vacuum_above_eV": {"r²SCAN+rVV10": [-9.086, -5.935], "r²SCAN": [-9.052, -5.873], "PBEsol": [-8.702, -6.254], "PBEsol with spin–orbit coupling": [-8.7, -6.254], "LDA": [-8.984, -6.498], "HSE06": [-9.949, -5.846]}, "their_places": {"r²SCAN+rVV10": ["K", "Γ"], "PBEsol with spin–orbit coupling": ["K", "Γ"], "HSE06": ["K", "Γ"]}}, "other_forms'_energies_on_that_lattice_meV_per_cell": {"with sixfold metals and the middle anion centred (AbCaB)": {"r²SCAN+rVV10": 22.94, "r²SCAN": 49.75, "PBEsol": -44.2, "LDA": -66.44, "HSE06": 25.64}, "polar, but stacked as AbBaC": {"r²SCAN+rVV10": 6.37, "r²SCAN": 6.6, "PBEsol": 7.06, "LDA": 6.89}}, "other_forms'_energies_on_their_own_lattices_meV_per_cell": {"with sixfold metals and the middle anion centred (AbCaB)": {"r²SCAN+rVV10": -53.26, "r²SCAN": -27.62, "PBEsol": -112.96, "LDA": -136.74}, "with sixfold metals and the middle anion off-centre": {"r²SCAN+rVV10": -59.35, "r²SCAN": -36.57, "PBEsol": -113.15, "LDA": -136.99}, "polar, but stacked as AbBaC": {"r²SCAN+rVV10": 6.41, "r²SCAN": 6.64, "PBEsol": 7.09, "LDA": 6.92}}, "reversal_with_the_lattice_held": {"barrier_meV_per_cell": {"r²SCAN+rVV10": 96.14, "r²SCAN": 108.42, "PBEsol": 57.99, "LDA": 54.92, "HSE06": 91.26}, "deeper_well": "In PBEsol and LDA this path passes through a deeper well, out of which the climb is greater than the barrier.", "methods_agree_that_the_top_is_above_the_polar_form": "yes", "route": {"r²SCAN+rVV10": "By the form with sixfold metals and the middle anion centred (AbCaB), with a top on each side of that.", "r²SCAN": "By the form with sixfold metals and the middle anion centred (AbCaB), with a top on each side of that.", "PBEsol": "By the form with sixfold metals and the middle anion centred (AbCaB), with a top on each side of that.", "LDA": "By the form with sixfold metals and the middle anion centred (AbCaB), with a top on each side of that."}, "r²SCAN+rVV10_path": {"note": "The second half is the first one's image.", "distance_over_all_atoms_A": [0.0, 0.26, 0.55, 0.83, 1.04, 1.38, 1.66, 1.89], "energy_meV_per_cell": [0.0, 16.3, 52.1, 86.1, 96.1, 75.1, 40.1, 22.9], "polar_shift_A": [0.2, 0.2, 0.18, 0.15, 0.11, 0.05, 0.01, 0.0], "potential's_step_V": [-4.17, -4.02, -3.63, -2.93, -2.24, -0.98, -0.23, 0.0], "bonds_at_the_top_A": ["Al: 1 O at 1.76, 2 O at 1.79, 1 O at 1.81, 2 O at 2.71", "Al: 1 O at 1.79, 2 O at 1.81, 2 O at 2.09, 1 O at 2.24"], "largest_force_left_at_the_top_eV_per_A": 0.018}}, "other_forms_in_larger_cells": {"search": "The learned potential PET-MAD relaxed 96 shaken starts in cells of 1×1, 2×1, 1×2, 3×1 and 2×2, on the polar form's lattice. r²SCAN+rVV10 then roughly relaxed its lowest other forms, which can lead back to one that is listed above.", "r²SCAN+rVV10": [{"cell": "3×1", "energy_over_the_polar_form_meV_per_cell": -203.0, "space_group_within_0.1_A": "Cm", "size_of_its_step_V": 1.21, "thickness_A": 5.32}, {"cell": "3×1", "energy_over_the_polar_form_meV_per_cell": -25.0, "space_group_within_0.1_A": "P1", "size_of_its_step_V": 0.04, "thickness_A": 4.18}]}, "r²SCAN+rVV10_structure_relaxed_from_a_polar_start": {"cell_A": [[2.5253, -1.458, 0.0], [2.5253, 1.458, 0.0], [0.0, 0.0, 19.0]], "fractional_positions": {"O": "0.0000 0.0000 0.3887; 0.3333 0.3333 0.5097; 0.0000 0.0000 0.6113", "Al": "0.3333 0.3333 0.4208; 0.6667 0.6667 0.5773"}}, "run_times": ["r²SCAN+rVV10 relaxation in VASP, 6 runs (5 atoms): 144 to 593 s each on 8 vCPUs (AMD EPYC, Intel Xeon).", "r²SCAN+rVV10 single point and bands in VASP (5 atoms): 65 s on 16 vCPUs (Intel Xeon).", "r²SCAN+rVV10 relaxation in VASP, 10 runs (5 atoms): 728 to 1,708 s each on 16 vCPUs (AMD EPYC, Intel Xeon).", "r²SCAN+rVV10 elastic band in VASP (5 atoms): 1,979 s on 32 vCPUs (Intel Xeon).", "r²SCAN relaxation in VASP, 5 runs (5 atoms): 102 to 266 s each on 8 vCPUs (AMD EPYC, Intel Xeon).", "r²SCAN single point and bands in VASP (5 atoms): 82 s on 16 vCPUs (AMD EPYC).", "r²SCAN relaxation in VASP, 10 runs (5 atoms): 543 to 1,287 s each on 16 vCPUs (AMD EPYC, Intel Xeon).", "r²SCAN elastic band in VASP (5 atoms): 1,685 s on 32 vCPUs (AMD EPYC).", "PBEsol relaxation in VASP, 11 runs (5 atoms): 53 to 558 s each on 8 vCPUs (AMD EPYC).", "PBEsol single point and bands in VASP (5 atoms): 52 s on 8 vCPUs (AMD EPYC).", "PBEsol single point and bands with spin–orbit coupling in VASP (5 atoms): 156 s on 16 vCPUs (AMD EPYC).", "PBEsol relaxation in VASP, 4 runs (5 atoms): 267 to 400 s each on 16 vCPUs (AMD EPYC, Intel Xeon).", "PBEsol elastic band in VASP (5 atoms): 521 s on 32 vCPUs (AMD EPYC).", "LDA relaxation in VASP, 11 runs (5 atoms): 48 to 686 s each on 8 vCPUs (AMD EPYC, Intel Xeon).", "LDA single point and bands in VASP (5 atoms): 62 s on 8 vCPUs (AMD EPYC).", "LDA relaxation in VASP, 4 runs (5 atoms): 349 to 487 s each on 16 vCPUs (AMD EPYC).", "LDA elastic band in VASP (5 atoms): 590 s on 32 vCPUs (AMD EPYC).", "HSE06 single point in VASP, 3 runs (5 atoms): 180 to 637 s each on 32 vCPUs (AMD EPYC).", "r²SCAN+rVV10 single points with spin in VASP (5 atoms): 523 s on 16 vCPUs (AMD EPYC).", "r²SCAN+rVV10 single points with spin in VASP (5 atoms): 220 s on 8 vCPUs (Intel Xeon).", "a search for other forms with the learned potential PET-MAD (20 atoms): 106 s on 16 vCPUs (AMD EPYC).", "r²SCAN+rVV10 relaxation in VASP, 2 runs (15 atoms): 515 to 661 s each on 32 vCPUs (AMD EPYC).", "r²SCAN+rVV10 single points in VASP (15 atoms): 160 s on 16 vCPUs (Intel Xeon)."]}